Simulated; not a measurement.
{"material": "amorphous SiO₂ on Si", "family": "amorphous insulators on silicon, germanium and other cubic channels", "design": {"channel": "Si", "host": "Si", "guest": "Si", "share": 0.5, "nitrogen": 0}, "what": "band alignment of amorphous SiO₂ and Si(001), as the mean of 10 stacks", "method": "A stack is periodic, with two abrupt interfaces on Si(001), and has no native oxide, interlayer, hydrogen or fixed charge. The insulator has just enough extra anions to take the electrons of the faces' cut bonds. The insulator was melted and quenched between the faces by the learned potential PET-MAD, with every mass set to 25 u, under restraints that keep the channel whole, its back bonds free of anions, the anions apart and the film unpolarised. Then r²SCAN relaxed it for up to about eight steps at one k-point, with the channel's inner planes held, and lined up the two sides by the potentials at their atoms. The insulator's edges are medians over 6 cells of the glass alone, which PET-MAD quenched and r²SCAN relaxed. They are from PBE0 with 1/ε∞ of exact exchange, in one snapshot of PET-MAD's zero-point and 300 K vibrations. The channel's edges are HSE06's at r²SCAN's lattice, with the valence edge raised as spin–orbit coupling raises r²SCAN's. The code is our DFT code, but for the channel's lattice and spin–orbit shift and the glass's ε∞, which are VASP's. The optical permittivity is from r²SCAN in VASP.", "check_against_measurements": {"summary": "This method failed its check, against internal photoemission from one group on 12 channels and photoemission from seven groups on silicon. Between channels, a change in the insulator's conduction edge over the channel's valence edge was 0.68 eV off (root mean square), where 0.5 was allowed and predicting no change gives 0.70. A change of insulator was 0.69 eV off for electrons, against 0.64, and 0.87 for holes, against 0.92. Without silica, both were about twice as far off as predicting no change. Against internal photoemission, the conduction edges of insulators other than silica lay 0.5 eV too low on silicon, on average, and 0.5 eV too high on germanium. Barriers for holes were 0.7 eV too high on average, and Al₂O₃'s and HfO₂'s on silicon 0.9 to 2.3 eV too high. Nine of the alloy channels weren't compared, SiGe among them. The channel's gap, which the barrier for electrons subtracts, is unchecked, as are the density, the permittivity and the bonds.", "properties": {}}, "caveats": ["The potential feels no long-range field, and it sets where the ions near the interface end up, and so the interface's dipole. Melting eight pairs again in r²SCAN moved their mean barriers by up to 0.7 eV, and the standard errors leave that out.", "A stack has a gap if r²SCAN gives it over 0.3 eV at its one k-point. The others are averaged in, and the mean is unsound if they are the majority.", "By our own rule, a cell is partly crystallised if its cations' strongest Bragg peak is over half a perfect crystal's. Glassy ones have 0.15 to 0.4 of it, and some lie between.", "The hybrid's gaps of these glasses can miss those of real films by about 2 eV either way. Silica's is 9.9 eV against a measured 8.9 (Afanas'ev and Stesmans, 2000)."], "against_photoemission": "In this design's mean, the insulator's conduction edge over the channel's valence edge is within 0.1 eV of the median of 3 series of measurements (whose values span 0.2 eV), and the barrier for holes is 1.02 eV above the median of 5 series of measurements (whose values span 0.5 eV).", "percent_of_stacks_with_a_gap": 100.0, "channel_gap_ev": 1.117, "values": {"electron_barrier_ev": 3.196, "hole_barrier_ev": null, "insulator_gap_ev": 9.83, "density_g_cm3": 2.308, "optical_permittivity": 2.179}, "standard_errors_of_sampling": {"electron_barrier_ev": 0.172, "hole_barrier_ev": 0.154, "insulator_gap_ev": 0.192, "density_g_cm3": 0.033, "optical_permittivity": 0.02}, "standard_deviation_between_stacks_ev": 0.334, "with_the_glass_edges_from": {"r2scan": {"electron_barrier_ev": 1.993, "hole_barrier_ev": null}, "hse06": {"electron_barrier_ev": 2.224, "hole_barrier_ev": 3.919}, "dielectric_dependent_pbe0_at_rest": {"electron_barrier_ev": 3.315, "hole_barrier_ev": null}}, "partly_crystallised_but_counted_with_the_rest": {"stacks": "0 of 10", "cells_of_the_glass": "0 of 6"}, "definitions": "The barrier for holes is the channel's valence edge less the insulator's, and that for electrons is the insulator's conduction edge less the channel's. By our own rule, the glass's valence edge passes over one filled level for every 20 anions, which in oxides usually puts it 0.2 to 0.7 eV under the highest, and with nitrogen can put it further. Its conduction edge passes over up to as many empty levels that are spread over fewer than ten atoms.", "notes_on_the_results": {"why_null": "The main method's barriers for holes are left null, as their mean misses the measurements on this pair by over 1 eV. So are any other method's that miss by as much, and any estimate that is made from them."}, "run_times": ["r²SCAN and HSE06 on the channel's crystal in our DFT code (8 atoms): 26 s on 16 vCPUs (Intel Xeon).", "melt, quench and vibrations of the glass with PET-MAD, 6 runs (117 atoms): 2,438 to 2,602 s each on 4 vCPUs (AMD EPYC).", "r²SCAN relaxation of the glass in our DFT code, 6 runs (117 atoms): 114 to 294 s each on 16 vCPUs (AMD EPYC, Intel Xeon).", "levels of the glass in our DFT code, once with HSE06 and twice with dielectric-dependent PBE0, 6 runs (117 atoms): 205 to 374 s each on 16 vCPUs (AMD EPYC, Intel Xeon).", "melt and quench of the insulator on the channel with PET-MAD, 10 runs (233 atoms): 681 to 1,278 s each on 16 vCPUs (AMD EPYC, Intel Xeon).", "r²SCAN relaxation of the stack in our DFT code, 10 runs (233 atoms): 61 to 306 s each on 16 vCPUs (AMD EPYC, Intel Xeon)."]}